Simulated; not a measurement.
{"formula": "YPTeSe3", "space_group": "P-1", "property": "orbital make-up of the electronic states", "method": {"name": "r²SCAN+rVV10, with Löwdin's projections of the states", "program": "our DFT code", "known_error": "In our tests on 61 crystals, our DFT code and VASP agreed within 0.05 eV on a centre and 1 point on a share nine times in ten, but another choice of orbitals often changes a share by 10 to 60% of itself, and typically moves a centre by 0.1 eV, or by 0.3 for an early metal's d and 0.7 for a metal's p."}, "notes": ["Our DFT code projects the states on free atoms' orbitals, made orthogonal by Löwdin's method, and our own script averages over energy, so counts and shares are approximate.", "A shell's centre is the mean energy of the middle 80% of its filled states, over all its element's atoms, and its marks are the means around their 10% and 90% points. Its count includes its share of the bonds, so a formally empty shell has one too.", "Energies are from the valence-band top, and states are counted down to −17 eV. A shell may have gaps between its marks, so its centre is a mean and needn't be a level. Weight in a distant band can pull a mark far out, and the centre too.", "The shares of the highest filled and the lowest empty state are means over any states that are degenerate with them. Those within 0.3 eV can differ, since a flatter band nearby can outweigh that state.", "The rest of the states lies in shells that aren't named, such as most elements' outer s, or in no orbital, as between the atoms. Most metals' empty p shells aren't projected on, so their neighbours' counts and shares take in part of that weight.", "The d shell of Y is wide enough to take in part of the neighbours' states, so its weight in the filled states can be too high.", "These states are calculated without spin–orbit coupling, which would split Se 4p and Te 5p.", "The remaining notes are on the crystal's structure and ground state.", "Without spin–orbit coupling, a narrow gap in r²SCAN+rVV10 of a compound of Sb, Te, Hg or Tl can be too wide as well as too narrow."], "structure": {"cell": {"a": 6.779, "b": 6.881, "c": 7.113, "alpha": 88.6, "beta": 86.75, "gamma": 87.97}, "sites": [["Y", "2i", 0.1996, 0.2322, 0.068], ["P", "2i", 0.3016, 0.7512, 0.7922], ["Te", "2i", 0.3738, 0.7588, 0.1279], ["Se", "2i", 0.0984, 0.0066, 0.7401], ["Se", "2i", 0.1019, 0.5073, 0.7487], ["Se", "2i", 0.4318, 0.2539, 0.3919]], "relaxed_in": "r²SCAN+rVV10", "starting_structure": "a calculated one from the Open Quantum Materials Database"}, "values": {"filled_shells": {"Y 4d": {"electrons_per_atom": 1.8, "centre_eV": null, "lower_mark_eV": null, "upper_mark_eV": -1.3}, "P 3p": {"electrons_per_atom": 3.0, "centre_eV": null, "lower_mark_eV": null, "upper_mark_eV": -3.9}, "Te 5s": {"electrons_per_atom": 1.8, "centre_eV": -10.85, "lower_mark_eV": -11.9, "upper_mark_eV": -6.6}, "Te 5p": {"electrons_per_atom": 4.3, "centre_eV": -2.39, "lower_mark_eV": -5.4, "upper_mark_eV": -0.9}, "Se 4p": {"electrons_per_atom": 4.4, "centre_eV": -2.82, "lower_mark_eV": -6.0, "upper_mark_eV": -1.1}}, "shares_within_0.3_eV_of_the_valence_band_top_percent": {"Se 4p": 51, "Te 5p": 43, "Y 4d": 2, "P 3p": 1, "the rest": 3}, "shares_within_0.3_eV_of_the_conduction_band_bottom_percent": {"Y 4d": 32, "Se 4p": 26, "Te 5p": 12, "P 3p": 2, "Te 5s": 1, "the rest": 27}, "shares_of_the_highest_filled_state_percent": {"Se 4p": 50, "Te 5p": 47, "Y 4d": 1, "the rest": 2}, "shares_of_the_lowest_empty_state_percent": {"Y 4d": 32, "Se 4p": 25, "Te 5p": 12, "P 3p": 1, "the rest": 29}}, "ground_state": {"method": "r²SCAN+rVV10", "program": "our DFT code", "energy_above_hull_meV_per_atom": 74, "magnetic_order": "none"}, "notes_on_the_results": {"notes": ["Part of Y 4d lies far down, among the s bands, which pull its lower mark down to −11.2 eV, and can pull its centre too, which comes out at −3.30 eV, so neither is given as a value.", "Part of P 3p lies far down, among the s bands, which pull its lower mark down to −13.4 eV, and can pull its centre too, which comes out at −6.74 eV, so neither is given as a value."]}, "run_times": {"this_property": ["Our DFT code, r²SCAN+rVV10 single point with density of states (12 atoms, 100 k-points, 8×8×8 k-mesh for the density of states): 50 s on 16 vCPUs (AMD EPYC)."]}}